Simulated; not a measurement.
{"formula": "CsAu2SbSe4", "space_group": "I222", "property": "effective masses", "method": {"name": "r²SCAN+rVV10 without spin–orbit coupling or phonons, as the bare bands' conductivity masses, averaged over each edge's carriers at 300 K", "program": "The DFT code and BoltzTraP2 26.3.1", "known_error": "In our tests against HSE06 with spin–orbit coupling, r²SCAN's mean masses were 8% off for the electrons of 12 semiconductors and 13% off for the holes of nine, which were mostly too light."}, "notes": ["A carrier's mass is the harmonic mean over directions.", "The distance to the next band is the least at one k-point, among the states within 0.1 eV of the edge.", "Spin–orbit coupling on its heavy atoms can change the masses markedly.", "Coordinates of k are in the reciprocal axes of the conventional cell.", "The remaining notes are on the crystal's structure and ground state.", "Without spin–orbit coupling, a narrow gap in r²SCAN+rVV10 of a compound of Sb, Te, Hg or Tl can be too wide as well as too narrow."], "structure": {"cell": {"a": 6.604, "b": 8.554, "c": 9.182}, "sites": [["Cs", "2a", 0, 0, 0], ["Au", "4j", 0, 0.5, 0.1666], ["Sb", "2c", 0, 0, 0.5], ["Se", "8k", 0.2103, 0.1746, 0.3383]], "relaxed_in": "r²SCAN+rVV10", "starting_structure": "a calculated one from the Alexandria database"}, "values": {"electron_mass_mₑ": 0.86, "electron_masses_by_direction_mₑ": {"along a": 0.78, "along c": 0.85, "along b": 0.99}, "electron_density_of_states_mass_mₑ": 0.82, "effective_density_of_conduction_states_at_300_K_per_cm3": 1.9e+19, "conduction_bottom_at": "zone-boundary point k = (0, 0, 1)", "distance_to_the_next_conduction_band_eV": 1.2, "hole_mass_mₑ": 0.77, "hole_masses_by_direction_mₑ": {"along b": 0.5, "along c": 0.68, "along a": 2.4}, "hole_density_of_states_mass_mₑ": 0.93, "effective_density_of_valence_states_at_300_K_per_cm3": 2.2e+19, "valence_top_at": "zone-boundary point k = (0, 0, 1)", "distance_to_the_next_valence_band_eV": 0.39}, "ground_state": {"method": "r²SCAN+rVV10", "program": "dft", "energy_above_hull_meV_per_atom": 60, "magnetic_order": "none"}, "run_times": {"this_property": ["r²SCAN+rVV10 single point with band energies (8 atoms, 45 k-points, bands at 51 k-points): 10 s on 4 vCPUs (AMD EPYC).", "r²SCAN+rVV10 single point with band energies, 4 runs (8 atoms, 45 k-points): from 10 s (bands at 187 k-points) to 24 s (bands at 320 k-points) on 16 vCPUs, summing to 57 s.", "BoltzTraP2, band interpolation and Boltzmann transport (8 atoms, 3 bands, 409 irreducible k-points): 4 s on 4 vCPUs (Intel Xeon).", "Together these used 16 vCPU-minutes."]}}